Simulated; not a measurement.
{"series": "Lone atoms going under δ-Ni₂Si(100)", "what_changes": "the guest", "about": "These values are gathered from the members' own records, and the series may have further members that aren't given here. A pair of members is compared in the methods that have both. The methods disagree on it if two put it in opposite orders, each by more than any stated margin, and it's otherwise too close to tell if one is within that margin. Signs are counted likewise. A percentage is null where the mean size is within the margin. Agreement between methods doesn't show that they're right.", "quantities": [{"quantity": "the shallow state's energy over that on the face, in eV", "methods_and_checks": ["Plane-wave PAW DFT in VASP 6.6.1, with its usual datasets at 450 eV. rev-vdW-DF2 made the structures, from the proposals of the learned potential PET-MAD. RPBE, BEEF-vdW and r²SCAN+rVV10 are single points on those, with all lengths scaled to each one's own lattice. The face is an ideal one, in a small cell with no other defect, and energies are electronic unless they say otherwise. The shallow zone is the first 2 to 3 Å under the face, and the deep one the next as many. The values are for one atom going under, while any others stay on the face. Our check against measurements, mostly quoted ones, had only lone atoms in pure metals, with no halogen and only two on a lattice site. It added the interstitials' zero-point energies. For the deepest H's energy against the enthalpy of solution in the bulk, in 14 cases (H), rev-vdW-DF2 was off by a mean 0.11 eV (24% of their mean size), and by 21% in the changes between them, which met our mark. The first figure is 42% in RPBE, 52% in BEEF-vdW and 23% in r²SCAN+rVV10. For the face's state against the deepest, beside the enthalpy of segregation, in 15 cases (C, S, Si and H), rev-vdW-DF2 was off by a mean 0.29 eV (23% of their mean size), and by 56% in the changes between them, which missed our mark. The first figure is 25% in RPBE, 25% in BEEF-vdW and 30% in r²SCAN+rVV10. Those on a lattice site were off by 0.70 eV (50%) and 0.75 eV (79%), against measurements that we had marked beforehand as weak. For the barriers against measured ones, most of which are of diffusion in the bulk and were set beside the inner hop's, in 15 cases (C, H, N and O), rev-vdW-DF2 was off by a mean 0.24 eV (18% of their mean size), and by 34% in the changes between them, which missed our mark. The first figure is 17% in RPBE, 19% in BEEF-vdW and 19% in r²SCAN+rVV10."], "members": [{"member": "H", "note": "The clean slab may be a magnet, as its test with spin gave no usable energy.", "rev-vdW-DF2": 0.84, "RPBE": 0.87, "BEEF-vdW": 0.92, "r²SCAN+rVV10": 0.9}, {"member": "B", "note": "The clean slab may be a magnet, as its test with spin gave no usable energy. The deep state has one of the film's atoms 1.4 Å off its site, so its energy includes that rearrangement. The deep state isn't the lowest that was found. A structure with one of the film's atoms moved by over 1.5 Å lies 0.31 eV lower, in rev-vdW-DF2 on the structures' mesh, and such structures weren't sought for themselves. The top before the deep state has a whole plane of the film shifted sideways by 0.3 Å, so its energy may depend on the slab's size.", "rev-vdW-DF2": -0.55, "RPBE": -0.49, "BEEF-vdW": -0.58, "r²SCAN+rVV10": -0.54}, {"member": "C", "note": "The clean slab may be a magnet, as its test with spin gave no usable energy. The top before the shallow state has a minimum on its inner side that lies 0.14 eV under that side's state, so the barrier from there is that much higher. ", "rev-vdW-DF2": 0.35, "RPBE": 0.54, "BEEF-vdW": 0.48, "r²SCAN+rVV10": 0.45}, {"member": "O", "note": "The clean slab may be a magnet, as its test with spin gave no usable energy. The shallow state has a whole plane of the film shifted sideways by 0.3 Å, so its energy may depend on the slab's size. The top before the deep state may be too high, as another route couldn't be settled in DFT. Its proposed saddle didn't converge.", "rev-vdW-DF2": 2.24, "RPBE": 2.51, "BEEF-vdW": 2.43, "r²SCAN+rVV10": 2.47}, {"member": "F", "note": "The clean slab may be a magnet, as its test with spin gave no usable energy. The deep state isn't the lowest that was found. A structure with one of the film's atoms moved by over 1.5 Å lies 0.45 eV lower, in rev-vdW-DF2 on the structures' mesh, and such structures weren't sought for themselves. The top before the shallow state is mainly a motion of other atoms than the one that goes in, so its prefactors are rough.", "rev-vdW-DF2": 3.3, "RPBE": 3.55, "BEEF-vdW": 3.39, "r²SCAN+rVV10": 3.51}, {"member": "P", "note": "The clean slab may be a magnet, as its test with spin gave no usable energy. The shallow state has one of the film's atoms 1.4 Å off its site, so its energy includes that rearrangement. ", "rev-vdW-DF2": 0.96, "RPBE": 1.06, "BEEF-vdW": 1.05, "r²SCAN+rVV10": 1.14}, {"member": "S", "note": "The clean slab may be a magnet, as its test with spin gave no usable energy. The shallow state has one of the film's atoms 1.4 Å off its site, so its energy includes that rearrangement. The deep state has one of the film's atoms 1.2 Å off its site, so its energy includes that rearrangement. The deep state isn't the lowest that was found. A structure with one of the film's atoms moved by over 1.5 Å lies 2.81 eV lower, in rev-vdW-DF2 on the structures' mesh, and such structures weren't sought for themselves.", "rev-vdW-DF2": 2.44, "RPBE": 2.65, "BEEF-vdW": 2.6, "r²SCAN+rVV10": 2.73}], "agreement": {"margin": 0.05, "all methods": {"on_each_member's_sign": {"agree": 7, "disagree": 0}, "on_each_pair's_order": {"agree": 21, "disagree": 0}}, "RPBE against rev-vdW-DF2": {"on_each_member's_sign": {"agree": 7, "disagree": 0}, "on_each_pair's_order": {"agree": 21, "disagree": 0}, "mean_difference": 0.159, "mean_absolute_difference_as_percent_of_the_mean_size": 10.4, "mean_absolute_difference_in_changes_between_members_as_percent_of_their_mean_size": 7.1}, "BEEF-vdW against rev-vdW-DF2": {"on_each_member's_sign": {"agree": 7, "disagree": 0}, "on_each_pair's_order": {"agree": 21, "disagree": 0}, "mean_difference": 0.101, "mean_absolute_difference_as_percent_of_the_mean_size": 7.2, "mean_absolute_difference_in_changes_between_members_as_percent_of_their_mean_size": 5.0}, "r²SCAN+rVV10 against rev-vdW-DF2": {"on_each_member's_sign": {"agree": 7, "disagree": 0}, "on_each_pair's_order": {"agree": 21, "disagree": 0}, "mean_difference": 0.154, "mean_absolute_difference_as_percent_of_the_mean_size": 10.1, "mean_absolute_difference_in_changes_between_members_as_percent_of_their_mean_size": 7.5}}}, {"quantity": "the deep state's energy over that on the face, in eV", "methods_and_checks": ["Plane-wave PAW DFT in VASP 6.6.1, with its usual datasets at 450 eV. rev-vdW-DF2 made the structures, from the proposals of the learned potential PET-MAD. RPBE, BEEF-vdW and r²SCAN+rVV10 are single points on those, with all lengths scaled to each one's own lattice. The face is an ideal one, in a small cell with no other defect, and energies are electronic unless they say otherwise. The shallow zone is the first 2 to 3 Å under the face, and the deep one the next as many. The values are for one atom going under, while any others stay on the face. Our check against measurements, mostly quoted ones, had only lone atoms in pure metals, with no halogen and only two on a lattice site. It added the interstitials' zero-point energies. For the deepest H's energy against the enthalpy of solution in the bulk, in 14 cases (H), rev-vdW-DF2 was off by a mean 0.11 eV (24% of their mean size), and by 21% in the changes between them, which met our mark. The first figure is 42% in RPBE, 52% in BEEF-vdW and 23% in r²SCAN+rVV10. For the face's state against the deepest, beside the enthalpy of segregation, in 15 cases (C, S, Si and H), rev-vdW-DF2 was off by a mean 0.29 eV (23% of their mean size), and by 56% in the changes between them, which missed our mark. The first figure is 25% in RPBE, 25% in BEEF-vdW and 30% in r²SCAN+rVV10. Those on a lattice site were off by 0.70 eV (50%) and 0.75 eV (79%), against measurements that we had marked beforehand as weak. For the barriers against measured ones, most of which are of diffusion in the bulk and were set beside the inner hop's, in 15 cases (C, H, N and O), rev-vdW-DF2 was off by a mean 0.24 eV (18% of their mean size), and by 34% in the changes between them, which missed our mark. The first figure is 17% in RPBE, 19% in BEEF-vdW and 19% in r²SCAN+rVV10."], "members": [{"member": "H", "note": "The clean slab may be a magnet, as its test with spin gave no usable energy.", "rev-vdW-DF2": 1.16, "RPBE": 1.13, "BEEF-vdW": 1.18, "r²SCAN+rVV10": 1.24}, {"member": "B", "note": "The clean slab may be a magnet, as its test with spin gave no usable energy. The deep state has one of the film's atoms 1.4 Å off its site, so its energy includes that rearrangement. The deep state isn't the lowest that was found. A structure with one of the film's atoms moved by over 1.5 Å lies 0.31 eV lower, in rev-vdW-DF2 on the structures' mesh, and such structures weren't sought for themselves. The top before the deep state has a whole plane of the film shifted sideways by 0.3 Å, so its energy may depend on the slab's size.", "rev-vdW-DF2": 1.09, "RPBE": 1.09, "BEEF-vdW": 1.02, "r²SCAN+rVV10": 1.25}, {"member": "C", "note": "The clean slab may be a magnet, as its test with spin gave no usable energy. The top before the shallow state has a minimum on its inner side that lies 0.14 eV under that side's state, so the barrier from there is that much higher. ", "rev-vdW-DF2": 1.19, "RPBE": 1.27, "BEEF-vdW": 1.22, "r²SCAN+rVV10": 1.45}, {"member": "O", "note": "The clean slab may be a magnet, as its test with spin gave no usable energy. The shallow state has a whole plane of the film shifted sideways by 0.3 Å, so its energy may depend on the slab's size. The top before the deep state may be too high, as another route couldn't be settled in DFT. Its proposed saddle didn't converge.", "rev-vdW-DF2": 2.58, "RPBE": 2.88, "BEEF-vdW": 2.83, "r²SCAN+rVV10": 2.82}, {"member": "F", "note": "The clean slab may be a magnet, as its test with spin gave no usable energy. The deep state isn't the lowest that was found. A structure with one of the film's atoms moved by over 1.5 Å lies 0.45 eV lower, in rev-vdW-DF2 on the structures' mesh, and such structures weren't sought for themselves. The top before the shallow state is mainly a motion of other atoms than the one that goes in, so its prefactors are rough.", "rev-vdW-DF2": 4.15, "RPBE": 4.34, "BEEF-vdW": 4.31, "r²SCAN+rVV10": 4.49}, {"member": "S", "note": "The clean slab may be a magnet, as its test with spin gave no usable energy. The shallow state has one of the film's atoms 1.4 Å off its site, so its energy includes that rearrangement. The deep state has one of the film's atoms 1.2 Å off its site, so its energy includes that rearrangement. The deep state isn't the lowest that was found. A structure with one of the film's atoms moved by over 1.5 Å lies 2.81 eV lower, in rev-vdW-DF2 on the structures' mesh, and such structures weren't sought for themselves.", "rev-vdW-DF2": 5.28, "RPBE": 5.31, "BEEF-vdW": 5.46, "r²SCAN+rVV10": 5.95}, {"member": "Cl", "note": "The clean slab may be a magnet, as its test with spin gave no usable energy. The deep state has a whole plane of the film shifted sideways by 0.4 Å, so its energy may depend on the slab's size. The deep state isn't the lowest that was found. A structure with one of the film's atoms moved by over 1.5 Å lies 2.62 eV lower, in rev-vdW-DF2 on the structures' mesh, and such structures weren't sought for themselves. The top before the deep state has a whole plane of the film shifted sideways by 0.4 Å, so its energy may depend on the slab's size.", "rev-vdW-DF2": 7.38, "RPBE": 7.36, "BEEF-vdW": 7.52, "r²SCAN+rVV10": 8.22}], "agreement": {"margin": 0.05, "all methods": {"on_each_member's_sign": {"agree": 7, "disagree": 0}, "on_each_pair's_order": {"agree": 19, "disagree": 0, "too_close_to_tell": 2}}, "RPBE against rev-vdW-DF2": {"on_each_member's_sign": {"agree": 7, "disagree": 0}, "on_each_pair's_order": {"agree": 19, "disagree": 0, "too_close_to_tell": 2}, "mean_difference": 0.0786, "mean_absolute_difference_as_percent_of_the_mean_size": 2.8, "mean_absolute_difference_in_changes_between_members_as_percent_of_their_mean_size": 5.0}, "BEEF-vdW against rev-vdW-DF2": {"on_each_member's_sign": {"agree": 7, "disagree": 0}, "on_each_pair's_order": {"agree": 20, "disagree": 0, "too_close_to_tell": 1}, "mean_difference": 0.101, "mean_absolute_difference_as_percent_of_the_mean_size": 3.7, "mean_absolute_difference_in_changes_between_members_as_percent_of_their_mean_size": 4.7}, "r²SCAN+rVV10 against rev-vdW-DF2": {"on_each_member's_sign": {"agree": 7, "disagree": 0}, "on_each_pair's_order": {"agree": 19, "disagree": 0, "too_close_to_tell": 2}, "mean_difference": 0.37, "mean_absolute_difference_as_percent_of_the_mean_size": 11.3, "mean_absolute_difference_in_changes_between_members_as_percent_of_their_mean_size": 11.3}}}, {"quantity": "the barrier from the face to the shallow state, in eV", "methods_and_checks": ["Plane-wave PAW DFT in VASP 6.6.1, with its usual datasets at 450 eV. rev-vdW-DF2 made the structures, from the proposals of the learned potential PET-MAD. RPBE, BEEF-vdW and r²SCAN+rVV10 are single points on those, with all lengths scaled to each one's own lattice. The face is an ideal one, in a small cell with no other defect, and energies are electronic unless they say otherwise. The shallow zone is the first 2 to 3 Å under the face, and the deep one the next as many. The values are for one atom going under, while any others stay on the face. Our check against measurements, mostly quoted ones, had only lone atoms in pure metals, with no halogen and only two on a lattice site. It added the interstitials' zero-point energies. For the deepest H's energy against the enthalpy of solution in the bulk, in 14 cases (H), rev-vdW-DF2 was off by a mean 0.11 eV (24% of their mean size), and by 21% in the changes between them, which met our mark. The first figure is 42% in RPBE, 52% in BEEF-vdW and 23% in r²SCAN+rVV10. For the face's state against the deepest, beside the enthalpy of segregation, in 15 cases (C, S, Si and H), rev-vdW-DF2 was off by a mean 0.29 eV (23% of their mean size), and by 56% in the changes between them, which missed our mark. The first figure is 25% in RPBE, 25% in BEEF-vdW and 30% in r²SCAN+rVV10. Those on a lattice site were off by 0.70 eV (50%) and 0.75 eV (79%), against measurements that we had marked beforehand as weak. For the barriers against measured ones, most of which are of diffusion in the bulk and were set beside the inner hop's, in 15 cases (C, H, N and O), rev-vdW-DF2 was off by a mean 0.24 eV (18% of their mean size), and by 34% in the changes between them, which missed our mark. The first figure is 17% in RPBE, 19% in BEEF-vdW and 19% in r²SCAN+rVV10."], "members": [{"member": "H", "note": "The clean slab may be a magnet, as its test with spin gave no usable energy.", "rev-vdW-DF2": 1.0, "RPBE": 1.02, "BEEF-vdW": 1.06, "r²SCAN+rVV10": 1.11}, {"member": "B", "note": "The clean slab may be a magnet, as its test with spin gave no usable energy. The deep state has one of the film's atoms 1.4 Å off its site, so its energy includes that rearrangement. The deep state isn't the lowest that was found. A structure with one of the film's atoms moved by over 1.5 Å lies 0.31 eV lower, in rev-vdW-DF2 on the structures' mesh, and such structures weren't sought for themselves. The top before the deep state has a whole plane of the film shifted sideways by 0.3 Å, so its energy may depend on the slab's size.", "rev-vdW-DF2": 0.68, "RPBE": 0.64, "BEEF-vdW": 0.65, "r²SCAN+rVV10": 0.82}, {"member": "O", "note": "The clean slab may be a magnet, as its test with spin gave no usable energy. The shallow state has a whole plane of the film shifted sideways by 0.3 Å, so its energy may depend on the slab's size. The top before the deep state may be too high, as another route couldn't be settled in DFT. Its proposed saddle didn't converge.", "rev-vdW-DF2": 2.47, "RPBE": 2.76, "BEEF-vdW": 2.67, "r²SCAN+rVV10": 2.73}, {"member": "F", "note": "The clean slab may be a magnet, as its test with spin gave no usable energy. The deep state isn't the lowest that was found. A structure with one of the film's atoms moved by over 1.5 Å lies 0.45 eV lower, in rev-vdW-DF2 on the structures' mesh, and such structures weren't sought for themselves. The top before the shallow state is mainly a motion of other atoms than the one that goes in, so its prefactors are rough.", "rev-vdW-DF2": 3.69, "RPBE": 3.84, "BEEF-vdW": 3.71, "r²SCAN+rVV10": 3.92}, {"member": "P", "note": "The clean slab may be a magnet, as its test with spin gave no usable energy. The shallow state has one of the film's atoms 1.4 Å off its site, so its energy includes that rearrangement. ", "rev-vdW-DF2": 1.44, "RPBE": 1.41, "BEEF-vdW": 1.54, "r²SCAN+rVV10": 1.63}], "agreement": {"margin": 0.05, "all methods": {"on_each_member's_sign": {"agree": 5, "disagree": 0}, "on_each_pair's_order": {"agree": 10, "disagree": 0}}, "RPBE against rev-vdW-DF2": {"on_each_member's_sign": {"agree": 5, "disagree": 0}, "on_each_pair's_order": {"agree": 10, "disagree": 0}, "mean_difference": 0.078, "mean_absolute_difference_as_percent_of_the_mean_size": 5.7, "mean_absolute_difference_in_changes_between_members_as_percent_of_their_mean_size": 11.2}, "BEEF-vdW against rev-vdW-DF2": {"on_each_member's_sign": {"agree": 5, "disagree": 0}, "on_each_pair's_order": {"agree": 10, "disagree": 0}, "mean_difference": 0.07, "mean_absolute_difference_as_percent_of_the_mean_size": 4.4, "mean_absolute_difference_in_changes_between_members_as_percent_of_their_mean_size": 7.2}, "r²SCAN+rVV10 against rev-vdW-DF2": {"on_each_member's_sign": {"agree": 5, "disagree": 0}, "on_each_pair's_order": {"agree": 10, "disagree": 0}, "mean_difference": 0.186, "mean_absolute_difference_as_percent_of_the_mean_size": 10.0, "mean_absolute_difference_in_changes_between_members_as_percent_of_their_mean_size": 5.2}}}, {"quantity": "the barrier from the shallow state to the deep state, in eV", "methods_and_checks": ["Plane-wave PAW DFT in VASP 6.6.1, with its usual datasets at 450 eV. rev-vdW-DF2 made the structures, from the proposals of the learned potential PET-MAD. RPBE, BEEF-vdW and r²SCAN+rVV10 are single points on those, with all lengths scaled to each one's own lattice. The face is an ideal one, in a small cell with no other defect, and energies are electronic unless they say otherwise. The shallow zone is the first 2 to 3 Å under the face, and the deep one the next as many. The values are for one atom going under, while any others stay on the face. Our check against measurements, mostly quoted ones, had only lone atoms in pure metals, with no halogen and only two on a lattice site. It added the interstitials' zero-point energies. For the deepest H's energy against the enthalpy of solution in the bulk, in 14 cases (H), rev-vdW-DF2 was off by a mean 0.11 eV (24% of their mean size), and by 21% in the changes between them, which met our mark. The first figure is 42% in RPBE, 52% in BEEF-vdW and 23% in r²SCAN+rVV10. For the face's state against the deepest, beside the enthalpy of segregation, in 15 cases (C, S, Si and H), rev-vdW-DF2 was off by a mean 0.29 eV (23% of their mean size), and by 56% in the changes between them, which missed our mark. The first figure is 25% in RPBE, 25% in BEEF-vdW and 30% in r²SCAN+rVV10. Those on a lattice site were off by 0.70 eV (50%) and 0.75 eV (79%), against measurements that we had marked beforehand as weak. For the barriers against measured ones, most of which are of diffusion in the bulk and were set beside the inner hop's, in 15 cases (C, H, N and O), rev-vdW-DF2 was off by a mean 0.24 eV (18% of their mean size), and by 34% in the changes between them, which missed our mark. The first figure is 17% in RPBE, 19% in BEEF-vdW and 19% in r²SCAN+rVV10."], "members": [{"member": "H", "note": "The clean slab may be a magnet, as its test with spin gave no usable energy.", "rev-vdW-DF2": 0.59, "RPBE": 0.54, "BEEF-vdW": 0.54, "r²SCAN+rVV10": 0.64}, {"member": "B", "note": "The clean slab may be a magnet, as its test with spin gave no usable energy. The deep state has one of the film's atoms 1.4 Å off its site, so its energy includes that rearrangement. The deep state isn't the lowest that was found. A structure with one of the film's atoms moved by over 1.5 Å lies 0.31 eV lower, in rev-vdW-DF2 on the structures' mesh, and such structures weren't sought for themselves. The top before the deep state has a whole plane of the film shifted sideways by 0.3 Å, so its energy may depend on the slab's size.", "rev-vdW-DF2": 2.19, "RPBE": 1.96, "BEEF-vdW": 2.05, "r²SCAN+rVV10": 2.4}, {"member": "C", "note": "The clean slab may be a magnet, as its test with spin gave no usable energy. The top before the shallow state has a minimum on its inner side that lies 0.14 eV under that side's state, so the barrier from there is that much higher. ", "rev-vdW-DF2": 1.58, "RPBE": 1.31, "BEEF-vdW": 1.4, "r²SCAN+rVV10": 1.7}], "agreement": {"margin": 0.05, "all methods": {"on_each_member's_sign": {"agree": 3, "disagree": 0}, "on_each_pair's_order": {"agree": 3, "disagree": 0}}, "RPBE against rev-vdW-DF2": {"on_each_member's_sign": {"agree": 3, "disagree": 0}, "on_each_pair's_order": {"agree": 3, "disagree": 0}, "mean_difference": -0.183, "mean_absolute_difference_as_percent_of_the_mean_size": 12.6, "mean_absolute_difference_in_changes_between_members_as_percent_of_their_mean_size": 13.8}, "BEEF-vdW against rev-vdW-DF2": {"on_each_member's_sign": {"agree": 3, "disagree": 0}, "on_each_pair's_order": {"agree": 3, "disagree": 0}, "mean_difference": -0.123, "mean_absolute_difference_as_percent_of_the_mean_size": 8.5, "mean_absolute_difference_in_changes_between_members_as_percent_of_their_mean_size": 8.1}, "r²SCAN+rVV10 against rev-vdW-DF2": {"on_each_member's_sign": {"agree": 3, "disagree": 0}, "on_each_pair's_order": {"agree": 3, "disagree": 0}, "mean_difference": 0.127, "mean_absolute_difference_as_percent_of_the_mean_size": 8.7, "mean_absolute_difference_in_changes_between_members_as_percent_of_their_mean_size": 10.0}}}]}